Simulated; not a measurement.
{"formula": "Co2P2O7·2H2O", "space_group": "P2_1/c", "property": "refractive index and optical absorption", "method": {"name": "r²SCAN+U by independent particles, moved to HSE06's gap, without excitons, local fields, phonons or spin–orbit coupling", "program": "dft", "known_error": "We have no test on magnets, and in our tests on 54 other crystals with direct gaps over 1.2 eV, it missed the refractive index measured below the gap by 3% on average."}, "notes": ["In a magnet one shift for all transitions is crude, and those within an ion's own shell, which colour many such crystals, are missing.", "The onsets share the error of HSE06's gap. In our tests on 44 magnetic insulators of 3d metals, HSE06 missed the measured gap, mostly an edge of absorption, by 0.7 eV on average, and was usually too wide.", "The remaining notes are on the crystal's structure and ground state.", "In our tests on oxides, the gap in r²SCAN with a U missed measured ones by 0.5 eV on average, and was about as often too wide as too narrow.", "r²SCAN+U can choose the wrong magnetic order, or give one to a crystal that really has none."], "values": {"refractive_index_at_long_wavelengths": 1.65, "electronic_permittivity": 2.72, "refractive_index_at_589_nm": 1.66, "refractive_index_at_589_nm_by_polarisation": {"at 48° from a": 1.66, "along b": 1.67, "at 11° from c": 1.67}, "birefringence_at_long_wavelengths": 0.016, "birefringence_at_589_nm": 0.017, "abbe_number": 65, "onset_of_direct_absorption_at_1_per_μm_eV": 4.97, "onset_above_band_gap_eV": 0.09, "onset_of_direct_absorption_at_10_per_μm_eV": 7.08, "direct_absorption_at_589_nm_per_μm": 0, "efficiency_of_an_ideal_solar_cell_0.5_μm_thick_by_direct_absorption_percent": 0.0}, "structure": {"cell": {"a": 6.337, "b": 13.982, "c": 9.275, "beta": 127.68}, "sites": [["Co", "4e", 0.1836, 0.1118, 0.4174], ["Co", "4e", 0.2959, 0.747, 0.8488], ["H", "4e", 0.0364, 0.5509, 0.6919], ["H", "4e", 0.1511, 0.0255, 0.759], ["H", "4e", 0.364, 0.6026, 0.533], ["H", "4e", 0.4393, 0.1743, 0.8168], ["P", "4e", 0.1407, 0.1875, 0.0739], ["P", "4e", 0.3872, 0.584, 0.1494], ["O", "4e", 0.0331, 0.5032, 0.281], ["O", "4e", 0.0524, 0.2044, 0.1928], ["O", "4e", 0.0819, 0.6609, 0.6213], ["O", "4e", 0.194, 0.6446, 0.1567], ["O", "4e", 0.3227, 0.23, 0.6002], ["O", "4e", 0.3189, 0.0208, 0.6287], ["O", "4e", 0.3257, 0.0933, 0.1538], ["O", "4e", 0.4299, 0.6243, 0.0155], ["O", "4e", 0.491, 0.6522, 0.5614]], "relaxed_in": "r²SCAN+U (U = 2.3 eV on Co)", "starting_structure": "a calculated one from the Materials Project"}, "ground_state": {"method": "r²SCAN+U", "program": "dft", "energy_above_hull_meV_per_atom": 0, "magnetic_order": "antiferromagnetic"}, "notes_on_the_results": {"notes": ["Every transition is moved up by 1.14 eV, which makes the least direct gap 4.88 eV, as in HSE06. That is also its band gap.", "The transition across r²SCAN+U's least direct gap is forbidden or nearly so: its Kane energy 2|p|²/m is under 0.01 eV. No transition at that point up to 3.0 eV higher has a mean Kane energy of 1 eV.", "Some polarisation reaches 1 per μm at 4.94 eV, and each has done so by 5.15 eV. But they don't all reach it at once until 5.45 eV."]}, "run_times": {"this_property": ["HSE06 single point with band energies (136 atoms, 4 k-points, bands at 1 k-point, spin-polarised): 2.8 min on 32 vCPUs (AMD EPYC).", "r²SCAN+U single point with independent-particle optics (136 atoms, 32 k-points, 807 bands, k·p interpolation between the k-points, spin-polarised): 13 min on 16 vCPUs (AMD EPYC).", "r²SCAN+U single point with independent-particle optics (136 atoms, 32 k-points, 1 k-point for the optics, 281 empty bands, spin-polarised): 17 min on 32 vCPUs (AMD EPYC).", "Together these used 14 vCPU-hours."]}}